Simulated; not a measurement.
{"formula": "Sr(AsF6)F", "space_group": "P-1", "property": "relaxed structure and formation energy", "method": {"name": "r²SCAN", "program": "dft", "known_error": "On oxides and halides in our tests, it missed measured formation enthalpies by 0.07 eV per atom and volumes by 1% on average. Its competing phases and elements may have used any of our builds. Put on one zero, their energies agreed within 0.13 meV per atom in nine of ten, but about one magnetic run in fifty ended in another state."}, "notes": ["The hull is built from a list of measured and predicted phases of these elements, in the same method. Most of those were relaxed by a learned potential and then loosely by DFT, which in a few left the potential's cell as it was.", "A label such as F1 counts that element's sites, in the structure's order.", "The formation energy is relative to fcc Sr (ferromagnetic in r²SCAN, unlike the real metal; the moments lower that metal by about 8 meV per Sr atom), black As (not its usual form) and F₂ molecules.", "The gap of a halide in r²SCAN is typically 25 to 35% too narrow, by our tests."], "caution": "Some of these results are doubtful; see the notes after them.", "values": {"formation_energy_eV_per_atom": -2.992, "energy_above_hull_meV_per_atom": 0, "cohesive_energy_eV_per_atom": 4.19, "band_gap_eV": 5.5, "gap_is_direct": true, "least_direct_gap_eV": 5.5, "density_g_per_cm3": 3.94, "volume_Å3_per_atom": 13.82, "magnetic_order": "none", "dimensions_of_bonding": 3, "is_polar": false, "nearest_neighbours_Å": {"As–F": 1.71, "Sr–F": 2.42}, "neighbours": {"Sr": "8 F at 2.42 to 2.77 Å [1 more F at 3.30 Å]", "As": "6 F at 1.71 to 1.75 Å [AsF₆ octahedron]", "F1, F2, F5, F6 and F7": "1 As at 1.73 to 1.75 Å and 1 Sr at 2.57 to 2.77 Å", "F3": "1 As at 1.71 Å", "F4": "3 Sr (1 at 2.42, 1 at 2.43 and 1 at 2.44 Å)"}, "shortest_distances_of_other_pairs_Å": {"Sr–Sr": 3.87}, "lowest_mixture_of_other_formulas": [{"formula": "Sr(AsF6)2", "space_group": "I-42d", "share_of_atoms": 0.833, "formation_energy_eV_per_atom": -2.724, "structure_is_by_analogy": true}, {"formula": "SrF2", "space_group": "Fm-3m", "share_of_atoms": 0.167, "formation_energy_eV_per_atom": -4.24, "structure_is_from": "the Materials Project"}], "energy_above_that_mixture_meV_per_atom": -15}, "structure": {"cell": {"a": 4.654, "b": 7.202, "c": 7.759, "alpha": 104.43, "beta": 84.95, "gamma": 98.4}, "sites": [["Sr", "2i", 0.2399, 0.3203, 0.337], ["As", "2i", 0.3333, 0.1844, 0.8161], ["F", "2i", 0.1051, -0.0289, 0.8239], ["F", "2i", 0.1914, 0.1811, 0.6139], ["F", "2i", 0.0735, 0.3196, 0.9322], ["F", "2i", 0.2549, 0.6012, 0.5863], ["F", "2i", 0.433, 0.6076, 0.2], ["F", "2i", 0.5272, 0.8094, 0.9808], ["F", "2i", 0.4057, -0.0434, 0.2968]], "relaxed_in": "r²SCAN", "before_relaxation": {"source": "a guess, made by putting other elements into another crystal's structure, and relaxing or resizing it with learned potentials", "space_group": "P-1", "cell": {"a": 4.619, "b": 7.162, "c": 7.415, "alpha": 106, "beta": 98.52, "gamma": 91.2}, "sites": [["Sr", "2i", 0.1979, 0.3429, 0.2989], ["As", "2i", 0.3428, 0.1826, 0.7906], ["F", "2i", 0.0709, 0.0388, 0.8388], ["F", "2i", 0.1304, 0.1809, 0.5769], ["F", "2i", 0.1801, 0.3901, 0.9071], ["F", "2i", 0.273, 0.5863, 0.6021], ["F", "2i", 0.3838, 0.6761, 0.2561], ["F", "2i", 0.4536, 0.8039, 0.9869], ["F", "2i", 0.4958, 0.0264, 0.3159]]}}, "notes_on_the_results": {"notes": ["DFT reaches this structure both by itself and after a learned potential has taken the relaxation's first steps. No distortion of lower symmetry was looked for, except any that an order of spins or orbitals brings, so the crystal may be unstable against one.", "The crystal's relaxation moved far from the starting structure.", "Through its 8 F, Sr shares edges with 2 Sr, and corners with 2 Sr and 5 As. Through its 6 F, As shares corners with 5 Sr.", "No moments survive from a start with parallel spins.", "The band gap is direct, at Γ. The valence bands are as high at the zone-boundary point k = (0, 0, 0.5), to within 0.01 eV. Here k is in the reciprocal axes of the conventional cell."]}, "run_times": {"relaxation_and_ground_state": ["The learned potential PET-MAD, first guess at the structure, which DFT may not use (18 atoms): 14 s on 4 vCPUs (AMD EPYC).", "r²SCAN single point, 3 runs (18 atoms): from 7 s (45 k-points, spin-polarised) to 11 s (160 k-points) on 16 vCPUs (AMD EPYC), summing to 25 s.", "r²SCAN relaxation, 3 runs (18 atoms): from 6 s (36 k-points, 2 steps) to 11 s (45 k-points, 7 steps) on 16 vCPUs (AMD EPYC), summing to 26 s.", "r²SCAN single point with band energies (18 atoms, 45 k-points, bands at 152 k-points): 23 s on 16 vCPUs (AMD EPYC).", "r²SCAN single point with band energies (18 atoms, 45 k-points, bands at 15 k-points): 16 s on 4 vCPUs (AMD EPYC).", "Together these used 22 vCPU-minutes."]}}